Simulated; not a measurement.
{"formula": "RbHg2RuBr8", "space_group": "P-1", "property": "orbital make-up of the electronic states", "method": {"name": "r²SCAN+rVV10, with Löwdin's projections of the states", "program": "our DFT code", "known_error": "In our tests on 61 crystals, our DFT code and VASP agreed within 0.05 eV on a centre and 1 point on a share nine times in ten, but another choice of orbitals often changes a share by 10 to 60% of itself, and typically moves a centre by 0.1 eV, or by 0.3 for an early metal's d and 0.7 for a metal's p."}, "notes": ["Our DFT code projects the states on free atoms' orbitals, made orthogonal by Löwdin's method, and our own script averages over energy, so counts and shares are approximate.", "A shell's centre is the mean energy of the middle 80% of its filled states, over all its element's atoms, and its marks are the means around their 10% and 90% points. Its count includes its share of the bonds, so a formally empty shell has one too.", "Energies are from the valence-band top, and states are counted down to −12 eV, or −17 for Rb 4p, Hg 5d and Br 4p. A shell may have gaps between its marks, so its centre is a mean and needn't be a level. Weight in a distant band can pull a mark far out, and the centre too.", "The shares of the highest filled and the lowest empty state are means over any states that are degenerate with them. Those within 0.3 eV can differ, since a flatter band nearby can outweigh that state.", "The rest of the states lies in shells that aren't named, such as most elements' outer s, or in no orbital, as between the atoms. Most metals' empty p shells aren't projected on, so their neighbours' counts and shares take in part of that weight.", "These states are calculated without spin–orbit coupling, which would split Br 4p, Hg 5d and Rb 4p.", "The remaining notes are on the crystal's structure and ground state.", "Without a U, the gap in r²SCAN+rVV10 of a compound with moments on an open d shell can be several times too narrow.", "The magnetic orders were compared without spin–orbit coupling, which is strong on Ru, and can change which is lowest.", "r²SCAN+rVV10 can choose the wrong magnetic order, or give one to a crystal that really has none."], "caution": "The crystal's structure or ground state is in some doubt; see the notes after the results.", "values": {"filled_shells": {"Rb 4p": {"electrons_per_atom": 6.0, "centre_eV": -10.38, "lower_mark_eV": -10.4, "upper_mark_eV": -10.3}, "Hg 5d": {"electrons_per_atom": 10.0, "centre_eV": -6.51, "lower_mark_eV": -6.9, "upper_mark_eV": -5.2}, "Ru 4d": {"electrons_per_atom": 6.8, "centre_eV": -2.26, "lower_mark_eV": -4.4, "upper_mark_eV": -0.3}, "Br 4p": {"electrons_per_atom": 5.4, "centre_eV": -2.65, "lower_mark_eV": -4.9, "upper_mark_eV": -1.2}}, "shares_within_0.3_eV_of_the_valence_band_top_percent": {"Ru 4d": 66, "Br 4p": 31, "Hg 5d": 1, "the rest": 3}, "shares_within_0.3_eV_of_the_conduction_band_bottom_percent": {"Ru 4d": 74, "Br 4p": 24, "the rest": 2}, "shares_of_the_highest_filled_state_percent": {"Ru 4d": 66, "Br 4p": 32, "the rest": 1}, "shares_of_the_lowest_empty_state_percent": {"Ru 4d": 72, "Br 4p": 22, "the rest": 6}, "other_spins_edge_below_the_valence_band_top_eV": 0.26, "other_spins_edge_above_the_conduction_band_bottom_eV": 0.91, "top_and_bottom_have_opposite_spins": false}, "structure": {"cell": {"a": 6.689, "b": 6.824, "c": 8.518, "alpha": 70.95, "beta": 84.34, "gamma": 83.74}, "sites": [["Rb", "1a", 0, 0, 0], ["Hg", "2i", 0.5032, 0.4196, 0.267], ["Ru", "1g", 0, 0.5, 0.5], ["Br", "2i", 0.0837, 0.5151, 0.7766], ["Br", "2i", 0.2926, 0.7082, 0.3669], ["Br", "2i", 0.2188, 0.1716, 0.5368], ["Br", "2i", 0.5001, 0.8048, 0.919]], "relaxed_in": "r²SCAN+rVV10", "starting_structure": "a calculated one from the Alexandria database"}, "ground_state": {"method": "r²SCAN+rVV10", "program": "our DFT code", "energy_above_hull_meV_per_atom": 19, "magnetic_order": "ferromagnetic", "kind_of_order_is_decided_in_this_method": false}, "notes_on_the_results": {"notes": ["The highest energy at which Rb 4p holds most of the states is −10.32 eV, and the next band begins 3.25 eV above that.", "The remaining notes are on the crystal's structure and ground state.", "The crystal's relaxation moved far from the starting structure.", "The magnetic order is undecided, since the lowest states are too close to rank with confidence.", "The gap depends on the order: in r²SCAN+rVV10 and on the same k-points, another state, with opposed spins and no net moment, has a gap that is 0.06 eV wider."]}, "run_times": {"this_property": ["Our DFT code, r²SCAN+rVV10 single point with density of states (12 atoms, 100 k-points, 567-point k-mesh for the density of states, spin-polarised): 3.9 min on 16 vCPUs (Intel Xeon)."]}}